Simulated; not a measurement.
{"formula": "Rb4LiMn3F12", "space_group": "Im-3m", "property": "magnetic ground state among collinear orders", "method": {"name": "r²SCAN+U (U = 1.7 eV on Mn)", "program": "dft", "known_error": "On oxides and halides with a U in our tests, it told rightly whether a magnet has a net moment or is an antiferromagnet in 158 of 184, missed measured ordered moments by 0.3 μB on average, and gave an order to 10 of 11 that really have none. Its competing phases and elements may have used any of our builds. Put on one zero, their energies agreed within 0.13 meV per atom in nine of ten, but about one magnetic run in fifty ended in another state."}, "notes": ["The moments are spins alone, and a site's is that within a sphere whose radius is about 0.4 of its atom's shortest bond."], "caution": "Some of these results are doubtful; see the notes after them.", "structure": {"cell": {"a": 8.338}, "sites": [["Rb", "8c", 0.25, 0.25, 0.25], ["Li", "2a", 0, 0, 0], ["Mn", "6b", 0, 0.5, 0.5], ["F", "12d", 0.25, 0, 0.5], ["F", "12e", 0.2606, 0, 0]], "relaxed_in": "r²SCAN+U (U = 1.7 eV on Mn)", "starting_structure": "a calculated one from the Alexandria database"}, "values": {"magnetic_order": "antiferromagnetic", "kind_of_order_is_decided_in_this_method": true, "net_moment_μB_per_formula_unit": 0.0, "site_moments_μB": {"Mn": [3.97, -3.97, 3.92, -3.92]}, "list_of_orders": [{"order": "parallel spins", "energy_meV_per_magnetic_atom": 0}, {"order": "the ground state's order (spins opposed in 1/3 of the Mn–Mn pairs at 4.17 Å and 2/3 at 5.90 Å)", "energy_meV_per_magnetic_atom": 3.0}, {"order": "spins opposed in 2/3 of the Mn–Mn pairs at 4.17 Å and 2/3 at 5.90 Å", "energy_meV_per_magnetic_atom": 23}, {"order": "spins opposed in 2/3 of the Mn–Mn pairs at 4.17 Å and half at 5.90 Å", "energy_meV_per_magnetic_atom": 41}, {"order": "spins opposed in all of the Mn–Mn pairs at 4.17 Å and none at 5.90 Å", "energy_meV_per_magnetic_atom": 68}]}, "ground_state": {"method": "r²SCAN+U", "program": "dft", "energy_above_hull_meV_per_atom": 16}, "notes_on_the_results": {"notes": ["By their coarse meshes of k-points, the list's energies can be several meV off.", "Spins are opposed in 1/3 of the Mn–Mn pairs at 4.17 Å and in 2/3 at 5.90 Å. The spins form alternating (100) layers, 4.2 Å apart. The pairs that F bridges at over 140° are Mn–F–Mn at 4.17 Å (180°), 1/3 opposed.", "This is the lowest state found from 13 collinear starts. The list's distances and energies, per Mn, are from rougher runs with fewer k-points, on the structure relaxed from parallel spins. With the two compared states relaxed and with the full k-points, this state lies 11.7 meV per Mn below parallel spins.", "By our own fit to the orders' energies, the couplings compete. So a non-collinear order, which this search leaves out, may be lower on the undistorted crystal, although this order's distortion can make up for that.", "In its magnetic order, a distortion strains the crystal by up to 2.0% and shifts atoms by up to 0.03 Å, which is averaged out in the structure that is given. Before that averaging, 2/3 of Mn has 6 F (2 at 1.99, 2 at 2.04 and 2 at 2.13 Å) and 1/3 has 6 F (2 at 2.01 and 4 at 2.08 Å).", "The electrons with a U may settle in several states, and this is the lowest that a search found in this cell.", "The ground state's Fermi level lies about 0.3 eV below a gap of about 3.7 eV, with 2 holes between them for every 40 atoms. A functional without exact exchange, or a high symmetry, can spread out a carrier that the real crystal traps.", "The crystal comes out as a metal with its U, which suits insulators: a U favours moments, and an order of charges or orbitals that would open a gap can be missed."]}}